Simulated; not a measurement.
{"formula": "Ag2FeScO4", "space_group": "P-3m1", "property": "electric field gradients and quadrupole couplings", "method": {"name": "r²SCAN+U (U = 2.5 eV on Fe)", "program": "dft", "known_error": "In our tests on 74 crystals, none a known magnet or with a U, 83 quadrupole couplings lay typically 10% from the measured ones, but small ones can be far off, and in four salts with nearly degenerate d orbitals Fe's Mössbauer splittings were mostly 1.6 to 3 times too large."}, "notes": ["The gradients are for atoms at rest. Vzz is the tensor's principal value of largest size. A coupling is the size of eQVzz/h, for the isotope's tabulated quadrupole moment Q (Stone, IAEA, INDC(NDS)-0833, 2021). A site's number counts its element's sites in the structure's order.", "The gradients are those of the magnetic state, whose order, uneven filling of the orbitals or slight distortion can give a site a gradient or an asymmetry that the structure's symmetry forbids. Where it makes a site's atoms differ, the largest is given. An NQR line leaves out the hyperfine field of that order, which would split it.", "The remaining notes are on the crystal's structure and ground state.", "In our tests on oxides, the gap in r²SCAN with a U missed measured ones by 0.5 eV on average, and was about as often too wide as too narrow.", "r²SCAN+U can choose the wrong magnetic order, or give one to a crystal that really has none."], "caution": "The crystal's structure or ground state is in some doubt; see the notes after the results.", "structure": {"cell": {"a": 3.129, "c": 12.405}, "sites": [["Ag", "2d", "1/3", "2/3", 0.2472], ["Fe", "1a", 0, 0, 0], ["Sc", "1b", 0, 0, 0.5], ["O", "2d", "1/3", "2/3", 0.0793], ["O", "2d", "1/3", "2/3", 0.4149]], "relaxed_in": "r²SCAN+U (U = 2.5 eV on Fe)", "starting_structure": "a calculated one from the Open Quantum Materials Database"}, "values": {"sites": {"Ag": {"Vzz_1e21_V_per_m2": -18.7, "asymmetry": 0.0}, "Fe": {"Vzz_1e21_V_per_m2": 4.78, "asymmetry": 0.0}, "Sc": {"Vzz_1e21_V_per_m2": 2.83, "asymmetry": 0.0, "Vzz_axis": "along c", "isotope": "45Sc", "quadrupole_coupling_size_MHz": 15.0, "highest_NQR_line_MHz": 3.22}, "O1": {"Vzz_1e21_V_per_m2": 3.16, "asymmetry": 0.2, "isotope": "17O", "quadrupole_coupling_size_MHz": 1.96, "highest_NQR_line_MHz": 0.582}, "O2": {"Vzz_1e21_V_per_m2": 5.77, "asymmetry": 0.01, "isotope": "17O", "quadrupole_coupling_size_MHz": 3.57, "highest_NQR_line_MHz": 1.07}}}, "ground_state": {"method": "r²SCAN+U", "program": "dft", "energy_above_hull_meV_per_atom": 13, "magnetic_order": "antiferromagnetic"}, "notes_on_the_results": {"notes": ["The remaining notes are on the crystal's structure and ground state.", "In its magnetic order, a distortion shifts atoms by up to 0.01 Å, which is averaged out in the structure that is given."]}, "run_times": {"this_property": ["r²SCAN+U single point with electric field gradients (32 atoms, 144 k-points, spin-polarised): 46 s on 16 vCPUs (AMD EPYC)."]}}